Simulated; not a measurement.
{"formula": "Sc5IrIn4", "space_group": "P4/mmm", "property": "surface energy and work function", "of": {"face": "(1 0 0)", "terminations": ["IrIn4, with 5 Sc at 1.59 Å beneath it as cut", "5 Sc, with IrIn4 at 1.59 Å beneath it as cut"]}, "method": {"name": "r²SCAN on a slab", "program": "dft", "known_error": "In our r²SCAN tests on four faces of Fe and Ni, work functions were 0.25 to 1.0 eV too low, and Fe's mean surface energy matched measurement; other magnets' are untested."}, "notes": ["The slab was started in the crystal's magnetic order, and no other was tried at the face.", "The surface stress is rough: in our test on one face of a metal, it went from 0.8 to 1.9 N/m with the mesh and the thickness.", "The moments are sizes, for each element's outermost atoms, however deep those lie. Each is within a sphere whose radius is about 0.4 of its atom's shortest bond, so a change in that bond at the face changes the value by that alone.", "The slab's two sides differ, so its energy and stress are their means, and any pair of numbers is in the order of the terminations.", "The slab is bare and stoichiometric. A learned potential (PET-OMat) chose its cut and starting positions, from which r²SCAN relaxed it, with its middle held. A reconstruction may have been missed, and no other thickness was tried.", "The values leave out spin–orbit coupling.", "The remaining notes are on the crystal's structure and ground state.", "r²SCAN can give a metal moments that are too large, or that the real one lacks, and can choose the wrong order."], "caution": "The crystal's structure or ground state is in some doubt; see the notes after the results.", "values": {"mean_surface_energy_J_per_m2": 1.54, "work_function_eV": [4.15, 3.16], "mean_tensile_surface_stress_averaged_over_directions_N_per_m": 0.7, "outer_atoms_move_out_from_slab_middle_A": [{"Ir": -0.35, "In": -0.04}, {"Sc": -0.09}], "moment_within_spheres_of_topmost_atoms_μB": [{"Sc": 0.09}, {"Sc": 0.47}], "their_moment_within_spheres_in_the_crystal_μB": [{"Sc": {"least": 0.01, "greatest": 0.41}}, {"Sc": {"least": 0.01, "greatest": 0.41}}]}, "structure": {"cell": {"a": 3.174, "c": 21.013}, "sites": [["Sc", "1a", 0, 0, 0], ["Sc", "2g", 0, 0, 0.2096], ["Sc", "2g", 0, 0, 0.4215], ["Ir", "1d", 0.5, 0.5, 0.5], ["In", "2h", 0.5, 0.5, 0.1045], ["In", "2h", 0.5, 0.5, 0.3128]], "relaxed_in": "r²SCAN", "starting_structure": "a calculated one from the Alexandria database", "slab": {"atoms": 40, "thickness_A": 12.7, "surface_cell": {"a": 3.17, "b": 21.01, "gamma": 90.0}}}, "ground_state": {"method": "r²SCAN", "program": "dft", "energy_above_hull_meV_per_atom": 4, "magnetic_order": "ferrimagnetic", "kind_of_order_is_decided_in_this_method": false}, "notes_on_the_results": {"notes": ["The cut breaks 24.0 Sc–In (3.12 to 3.20 Å), 7.5 Sc–Sc (3.17 Å), 6.0 In–In (3.17 Å), 6.0 Sc–Ir (2.79 Å) and 1.5 Ir–Ir (3.17 Å) bonds per nm², for the two new faces together.", "Another cut of this face gives 1.48 J/m², as the mean of its two sides.", "The remaining notes are on the crystal's structure and ground state.", "The magnetic order is undecided, since the lowest states are too close to rank with confidence."]}, "run_times": {"this_property": ["The learned potential PET-OMat, first guess at the structure, which DFT may not use (10 atoms): 7 s on 4 vCPUs (AMD EPYC).", "The learned potential PET-OMat, screening and relaxations of candidate slabs, 4 runs: from 30 s (at most 96 atoms, 1 face) to 2.4 min (at most 96 atoms, 14 faces) on 16 vCPUs (AMD EPYC), summing to 4.4 min.", "r²SCAN relaxation in a fixed cell, 4 runs (spin-polarised, cell with vacuum): from 21 s (10 atoms, 144 k-points, 5 steps) to 7.2 min (50 atoms, 24 k-points, 6 steps) on 16 vCPUs, summing to 17 min.", "r²SCAN single point, 7 runs (spin-polarised): from 20 s (10 atoms, 1,296 k-points) to 5.1 min (50 atoms, 54 k-points, cell with vacuum) on 16 vCPUs, summing to 17 min.", "Together these used 10 vCPU-hours.", "These runs were for 4 cuts of its faces together."]}}